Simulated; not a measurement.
{"formula": "Cr2SbS2", "space_group": "P2_1/m", "property": "magnetic moments under pressure", "method": {"name": "r²SCAN, from cells of slightly less and more volume with the shape and atoms relaxed, at 0 K", "program": "dft", "known_error": "In our tests of r²SCAN on three strongly magnetic metals, the net moment's fall with pressure was within 12% of the measured one in two of them, but three times too small in YFe₂, and in 29 crystals whose d ln m/d ln V was 1 or more, another meta-GGA found no magnetic order in half, and typically differed by a factor of two in the rest."}, "notes": ["r²SCAN can give V, Cr or Mn moments that are too large, or that the real metal lacks, and may then make it far too soft. In one test, on ten metals in which a third or more of the atoms were of those elements and had at least 1 μB, three bulk moduli were 24 to 43% below the measured ones, and the rest within 18%.", "The values leave out spin–orbit coupling.", "The remaining notes are on the crystal's structure and ground state.", "r²SCAN can give a metal moments that are too large, or that the real one lacks, and can choose the wrong order.", "r²SCAN's large moments on Cr made several metals' volumes over 5% too large in our tests."], "values": {"log_moment_slope_with_log_volume": 0.59, "hydrostatic_bulk_modulus_GPa": 39.0}, "structure": {"cell": {"a": 6.621, "b": 3.546, "c": 8.818, "beta": 106.58}, "sites": [["Cr", "2e", 0.1385, 0.25, 0.1402], ["Cr", "2e", 0.3287, 0.25, 0.5263], ["Sb", "2e", 0.9879, 0.25, 0.6446], ["S", "2e", 0.489, 0.25, 0.3228], ["S", "2e", 0.7804, 0.25, 0.0012]], "relaxed_in": "r²SCAN", "starting_structure": "a guess, made by putting other elements into another crystal's structure, and relaxing or resizing it with learned potentials"}, "ground_state": {"method": "r²SCAN", "program": "dft", "energy_above_hull_meV_per_atom": 108, "magnetic_order": "antiferromagnetic"}, "notes_on_the_results": {"notes": ["With 2% less and more volume (steps of 0.02 in ln V), and the shape and atoms relaxed, in the same magnetic order, the pressure changes by +0.82 and −0.74 GPa, which is a bulk modulus of 39.0 GPa. Each 1% of volume changes a by 0.43%, b by 0.25% and c by 0.40%, and the angles too.", "The integral of the spin density's size, which is 1.29 μB per atom, changes by −1.20% when squeezed and by +1.15% when stretched, so d ln m/d ln V is 0.59."]}, "run_times": {"this_property": ["r²SCAN relaxation in a fixed cell, 9 runs (10 atoms, 432 k-points, spin-polarised): from 37 s to 3.9 min (both of those: 3 steps) on 16 vCPUs, summing to 17 min."]}}